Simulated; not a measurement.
{"formula": "VFe4Zn", "space_group": "F-43m", "property": "Bader charges", "method": {"name": "r²SCAN, with Bader's analysis of the density", "program": "our DFT code", "known_error": "In our tests on over 100 crystals, our DFT code's and VASP's mean charges of an element differed by 0.01 e in the median, and by about 0.3 e at most, in perchlorates, where our DFT code's match a calculation with all the electrons."}, "notes": ["A Bader charge is not an oxidation state: in a salt it's usually smaller, and in an alloy it also counts how the atoms share the space.", "Our own script averages the atoms' charges, and gives any maximum of the density on a bond between two like atoms of a non-metal or metalloid to those atoms.", "Electrons between the atoms, as in an electride, count as an atom's unless the density has a maximum there.", "The remaining notes are on the crystal's structure and ground state.", "r²SCAN puts the magnetic metals Cr, Fe and Co too low in energy beside many of their compounds, so one that has been made can seem unstable, most of all where that element is among its competing phases.", "r²SCAN can give a metal moments that are too large, or that the real one lacks, and can choose the wrong order."], "structure": {"cell": {"a": 6.729}, "sites": [["V", "4a", 0, 0, 0], ["Fe", "16e", 0.6242, 0.6242, 0.6242], ["Zn", "4c", 0.25, 0.25, 0.25]], "relaxed_in": "r²SCAN", "starting_structure": "a calculated one from the Alexandria database"}, "values": {"mean_charges_e": {"V": 0.95, "Fe": -0.25, "Zn": 0.03}, "mean_basin_volumes_Å3": {"V": 11.6, "Fe": 12.8, "Zn": 13.5}}, "ground_state": {"method": "r²SCAN", "program": "our DFT code", "energy_above_hull_meV_per_atom": 114, "magnetic_order": "ferrimagnetic"}, "run_times": {"this_property": ["Our DFT code, r²SCAN single point with Bader charges (6 atoms, 11×11×11 k-mesh, spin-polarised): 42 s on 4 vCPUs (AMD EPYC)."]}}